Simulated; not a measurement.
{"formula": "Mn2TiS6", "space_group": "C2/m", "property": "relaxed structure and formation energy", "method": {"name": "r²SCAN+rVV10", "program": "dft", "known_error": "On layered crystals in our tests, it missed measured formation enthalpies by 0.08 eV per atom and volumes by 1.9% on average. Its competing phases and elements may have used any of our builds. Put on one zero, their energies agreed within 0.13 meV per atom in nine of ten, but about one magnetic run in fifty ended in another state."}, "notes": ["A learned potential took the relaxation's first steps, and DFT finished it. No distortion of lower symmetry was looked for, except any that an order of spins or orbitals brings, so the crystal may be unstable against one.", "The hull is built from a list of measured and predicted phases of these elements, in the same method. Most of those were relaxed by a learned potential and then loosely by DFT, which in a few left the potential's cell as it was.", "In our tests the cohesive energies of 22 transition metals missed by 0.4 eV per atom on average, and a compound carries its elements' errors in proportion.", "A label such as S1 counts that element's sites, in the structure's order.", "Our list of phases has no other structure of this formula, so none was compared.", "Its gap is called direct or indirect in the zone of the magnetic cell, which is twice as large as the crystal's primitive cell and folds its bands.", "r²SCAN+rVV10 can choose the wrong magnetic order, or give one to a crystal that really has none."], "caution": "Some of these results are doubtful; see the notes after them.", "values": {"formation_energy_eV_per_atom": -1.024, "energy_above_hull_meV_per_atom": 14, "cohesive_energy_eV_per_atom": 4.39, "band_gap_eV": 0.26, "gap_is_direct": true, "least_direct_gap_eV": 0.26, "density_g_per_cm3": 3.41, "volume_Å3_per_atom": 18.94, "magnetic_order": "antiferromagnetic", "kind_of_order_is_decided_in_this_method": true, "net_moment_μB_per_formula_unit": 0.0, "dimensions_of_bonding": 2, "is_polar": false, "nearest_neighbours_Å": {"Mn–S": 2.33, "Ti–S": 2.41}, "neighbours": {"Mn": "6 S (1 at 2.33 and 5 at 2.34 Å) [MnS₆ octahedron]", "Ti": "6 S (4 at 2.41 and 2 at 2.42 Å) [TiS₆ octahedron]", "S1": "2 Mn at 2.34 Å and 1 Ti at 2.42 Å", "S2": "3 Mn (1 at 2.33 and 2 at 2.34 Å)", "S3": "1 Mn at 2.34 Å and 2 Ti at 2.41 Å"}, "shortest_distances_of_other_pairs_Å": {"Mn–Ti": 3.33, "Mn–Mn": 3.37, "Ti–Ti": 3.37}, "lowest_mixture_of_other_formulas": [{"formula": "MnS2", "space_group": "P-3m1", "share_of_atoms": 0.667, "formation_energy_eV_per_atom": -0.8, "structure_is_by_analogy": true}, {"formula": "TiS2", "space_group": "P-3m1", "share_of_atoms": 0.333, "formation_energy_eV_per_atom": -1.515, "structure_is_from": "the Materials Project"}], "energy_above_that_mixture_meV_per_atom": 14}, "structure": {"cell": {"a": 14.979, "b": 3.37, "c": 7.064, "beta": 106.98}, "sites": [["Mn", "4i", 0.3343, 0, 0.6692], ["Ti", "2a", 0, 0, 0], ["S", "4i", 0.1688, 0, 0.1022], ["S", "4i", 0.1716, 0, 0.5635], ["S", "4i", 0.4976, 0, 0.7541]], "relaxed_in": "r²SCAN+rVV10", "before_relaxation": {"source": "a calculated one from the Alexandria database", "space_group": "C2/m", "cell": {"a": 16.103, "b": 3.346, "c": 7.607, "beta": 113.37}, "sites": [["Mn", "4i", 0.3345, 0, 0.6696], ["Ti", "2a", 0, 0, 0], ["S", "4i", 0.1635, 0, 0.1125], ["S", "4i", 0.1771, 0, 0.5531], ["S", "4i", 0.4917, 0, 0.7633]]}}, "notes_on_the_results": {"notes": ["Through its 6 S, Mn shares edges with 4 Mn and 2 Ti. Through its 6 S, Ti shares edges with 4 Mn and 2 Ti.", "The strongest bonds, judged by their lengths, form layers, and the shortest contact between those is S–S at 3.59 Å.", "The formation energy is relative to antiferromagnetic δ-Mn (lower in r²SCAN+rVV10 than its usual form), ω-Ti (lower in r²SCAN+rVV10 than its usual form) and orthorhombic S₈.", "Calculated moments can open a gap as narrow as this crystal's in one that is really a metal, as r²SCAN's do in TaSe₂, though a real gap may also be wider."]}, "run_times": {"relaxation_and_ground_state": ["The learned potential PET-OMat, first guess at the structure, which DFT may not use (9 atoms): 9 s on 4 vCPUs (AMD EPYC).", "r²SCAN+rVV10 single point, 5 runs (9 atoms): from 7 s (80 k-points, light settings) to 13 s (80 k-points, spin-polarised, light settings) on 4 vCPUs (AMD EPYC), summing to 50 s.", "r²SCAN+rVV10 single point, 16 runs (spin-polarised): from 7 s to 18 s (both of those: 18 atoms, 40 k-points, light settings) on 16 vCPUs (AMD EPYC), summing to 2.9 min.", "r²SCAN+rVV10 relaxation, 4 runs (spin-polarised): from 11 s (9 atoms, 108 k-points, 4 steps) to 25 s (18 atoms, 120 k-points, 4 steps) on 16 vCPUs (AMD EPYC), summing to 70 s.", "r²SCAN+rVV10 single point with band energies, 2 runs (18 atoms, 120 k-points, spin-polarised): 18 s (bands at 16 k-points) and 33 s (bands at 131 k-points) on 16 vCPUs (AMD EPYC).", "Together these used 82 vCPU-minutes."]}}